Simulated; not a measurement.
{"formula": "ZnO", "space_group": "P3m1", "property": "large polarons", "method": {"name": "r²SCAN, by Fröhlich's model and Feynman's solution of it, from the band masses, the Born charges and the vibrations at Γ", "program": "dft", "known_error": "In our tests on six simple semiconductors and halides, the electrons' coupling lay within 20% of the value that follows from measurements in five (listed by Devreese, arXiv:cond-mat/0004497) and was half of it in CuCl (whose measured phonon we took from memory), and holes, edges of d or f bands and compounds of Pb, Bi or Po weren't tested."}, "notes": ["Masses are in electron masses, at the polar phonons' energy from each band edge, and α is the Fröhlich coupling. The model leaves out short-range forces, which can trap a carrier whatever its α.", "The remaining notes are on the crystal's structure and ground state.", "The gap of an oxide of Zn, Cd, In or tetravalent Sn in r²SCAN is often half the real one."], "caution": "Some of these results are doubtful; see the notes after them.", "values": {"electron_frohlich_coupling": 0.722, "electron_polaron_binding_meV": 51, "electron_polaron_mass_m_e": 0.23, "hole_frohlich_coupling": 2.07, "hole_polaron_binding_meV": 148, "hole_polaron_mass_m_e": 3.4, "mean_longitudinal_polar_phonon_meV": 70}, "structure": {"cell": {"a": 3.229, "c": 15.686}, "sites": [["Zn", "1a", 0, 0, 0], ["Zn", "1a", 0, 0, 0.3334], ["Zn", "1a", 0, 0, 0.6665], ["Zn", "1b", "1/3", "2/3", 0.1669], ["Zn", "1b", "1/3", "2/3", 0.4999], ["Zn", "1c", "2/3", "1/3", 0.8334], ["O", "1a", 0, 0, 0.1261], ["O", "1a", 0, 0, 0.4592], ["O", "1a", 0, 0, 0.7927], ["O", "1b", "1/3", "2/3", 0.2927], ["O", "1b", "1/3", "2/3", 0.6258], ["O", "1c", "2/3", "1/3", 0.9592]], "relaxed_in": "r²SCAN", "starting_structure": "a calculated one from the Alexandria database"}, "ground_state": {"method": "r²SCAN", "program": "dft", "energy_above_hull_meV_per_atom": 0, "magnetic_order": "none"}, "notes_on_the_results": {"notes": ["ε∞ is 4.42 and ε₀ is 9.16, and 1/ε∞ − 1/ε₀, as a mean over directions, is 0.117. The longitudinal polar modes that screen most lie at about 70 meV.", "Electrons, at Γ: the conductivity mass is 0.20, and α uses ⟨√m⟩² = 0.19. Summed over the polar modes, α is 0.72, and with a mean phonon of 70 meV the length √(ħ/2mω) is 16.8 Å. The polaron is bound by 50.7 meV, and its mass is 0.23.", "Holes, at Γ: the conductivity mass is 2.2, and α uses ⟨√m⟩² = 1.6, over 2 bands. Summed over the polar modes, α is 2.07, and with a mean phonon of 70 meV the length √(ħ/2mω) is 5.9 Å. The polaron is bound by 148 meV, and its mass is 3.4. The bands' mixing, which is left out, would make the polaron heavier. By direction and band, the masses run from about 0.29 to 3.7 or more, so one mass stands for them only roughly. So heavy a carrier, with so short a length, may really be a small polaron, which this model doesn't describe.", "Each band within 0.12 eV of an edge is calculated out to 0.4 Å⁻¹ from it, and interpolated smoothly between the calculated directions. The conductivity mass is from the carriers' mean squared speed in those bands, by Boltzmann's weights. Their kT is set to two fifths of the phonons' energy, so that a parabolic band's current would be carried at that energy.", "For the coupling and the range of masses, a band is taken as a parabola in each direction, which understates α and the polaron's mass where it flattens further out. Where it doesn't reach the phonons' energy, the parabola is fitted where it comes nearest to that, and is rough. In the coupling, a split-off band counts by its Boltzmann factor at 300 K, or is left out if it's over 0.04 eV away and flat in some direction. A polaron's mass is the conductivity mass times the factor that Feynman's whole solution gives for the ellipsoid that best fits its band.", "With so narrow a calculated gap, ε∞ and a light band's mass can be far off, and the polarons' values with them."]}, "run_times": {"this_property": ["r²SCAN DFPT Γ-point phonons, permittivity and Born charges with their ground state (12 atoms, 200 k-points, 675-point k-mesh for the density and further k-points of its own for the field's response): 2.8 min on 16 vCPUs (Intel Xeon).", "r²SCAN single point with band energies (12 atoms, 98 k-points, bands at 56 k-points): 23 s on 4 vCPUs (Intel Xeon).", "Together these used 46 vCPU-minutes."]}}